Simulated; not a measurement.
{"series": "Light impurities in hexagonal NbN, between the sites", "what_changes": "the guest", "about": "These values are gathered from the members' own records, and the series may have further members that aren't given here. A pair of members is compared in the methods that have both. The methods disagree on it if two put it in opposite orders, each by more than any stated margin, and it's otherwise too close to tell if one is within that margin. Signs are counted likewise. A percentage is null where the mean size is within the margin. Agreement between methods doesn't show that they're right.", "quantities": [{"quantity": "the static solution energy from the guest's element, in eV", "methods_and_checks": ["Calculated in VASP, in an ideal crystal, at r²SCAN's structures, which began from learned potentials' searches. The other methods are single points. We found no sound measurement for this sort of guest and host, so these values are unchecked."], "members": [{"member": "H", "note": "The guest's element is taken as H₂ gas.", "r²SCAN": 0.63, "r²SCAN+rVV10": 0.6, "PBEsol": 0.65, "RPBE": 0.84}, {"member": "B", "note": "The guest's element is taken as α-rhombohedral B.", "r²SCAN": 3.8, "r²SCAN+rVV10": 3.8, "PBEsol": 3.54, "RPBE": 3.57}, {"member": "C", "note": "The guest's element is taken as diamond, which is not its standard state.", "r²SCAN": 5.19, "r²SCAN+rVV10": 5.23, "PBEsol": 5.07, "RPBE": 4.79}, {"member": "O", "note": "The guest's element is taken as O₂ gas.", "r²SCAN": 0.16, "r²SCAN+rVV10": 0.08, "PBEsol": 0.38, "RPBE": 0.67}, {"member": "F", "note": "The guest's element is taken as F₂ gas.", "r²SCAN": 0.41, "r²SCAN+rVV10": 0.34, "PBEsol": 0.94, "RPBE": 1.15}, {"member": "Cl", "note": "The guest's element is taken as Cl₂ gas. In its lowest form the guest has taken a host atom's site, and pushed that atom out. Its own record lists a doubt.", "r²SCAN": 8.06, "r²SCAN+rVV10": 7.96, "PBEsol": 7.8, "RPBE": 8.05}], "agreement": {"margin": 0.03, "all methods": {"on_each_member's_sign": {"agree": 6, "disagree": 0}, "on_each_pair's_order": {"agree": 14, "disagree": 1}}, "r²SCAN+rVV10 against r²SCAN": {"on_each_member's_sign": {"agree": 6, "disagree": 0}, "on_each_pair's_order": {"agree": 15, "disagree": 0}, "mean_difference": -0.04, "mean_absolute_difference_as_percent_of_the_mean_size": 1.8, "mean_absolute_difference_in_changes_between_members_as_percent_of_their_mean_size": 1.7}, "PBEsol against r²SCAN": {"on_each_member's_sign": {"agree": 6, "disagree": 0}, "on_each_pair's_order": {"agree": 14, "disagree": 1}, "mean_difference": 0.0217, "mean_absolute_difference_as_percent_of_the_mean_size": 7.7, "mean_absolute_difference_in_changes_between_members_as_percent_of_their_mean_size": 9.7}, "RPBE against r²SCAN": {"on_each_member's_sign": {"agree": 6, "disagree": 0}, "on_each_pair's_order": {"agree": 14, "disagree": 1}, "mean_difference": 0.137, "mean_absolute_difference_as_percent_of_the_mean_size": 11.5, "mean_absolute_difference_in_changes_between_members_as_percent_of_their_mean_size": 14.3}}}, {"quantity": "the static migration barrier in the easiest direction, in eV", "methods_and_checks": [{"for": ["H"], "about": "Calculated in VASP, in an ideal crystal, at r²SCAN's structures, which began from learned potentials' searches. The other methods are single points. A check against measurements of hydrogen in compounds had too few cases for a verdict."}, {"for": ["B", "C", "O"], "about": "Calculated in VASP, in an ideal crystal, at r²SCAN's structures, which began from learned potentials' searches. The other methods are single points. A check against measurements of B, C, N or O in compounds had too few cases for a verdict."}, {"for": ["F", "Cl"], "about": "Calculated in VASP, in an ideal crystal, at r²SCAN's structures, which began from learned potentials' searches. The other methods are single points. We found no sound measurement for this sort of guest and host, so these values are unchecked."}], "members": [{"member": "H", "r²SCAN": 1.44, "r²SCAN+rVV10": 1.44, "PBEsol": 1.25, "RPBE": 1.31}, {"member": "B", "note": "With vacancies in equilibrium, r²SCAN has at most about 10^-5 of the guests as interstitials at 400 °C. Its own record lists a doubt.", "r²SCAN": 1.44, "r²SCAN+rVV10": 1.46, "PBEsol": 1.48, "RPBE": 1.27}, {"member": "C", "note": "With vacancies in equilibrium, r²SCAN has at most about 10^-25 of the guests as interstitials at 400 °C.", "r²SCAN": 2.16, "r²SCAN+rVV10": 2.13, "PBEsol": 1.89, "RPBE": 2.09}, {"member": "O", "note": "With vacancies in equilibrium, r²SCAN has at most about 10^-12 of the guests as interstitials at 400 °C. Its own record lists a doubt.", "r²SCAN": 3.43, "r²SCAN+rVV10": 3.39, "PBEsol": 2.85, "RPBE": 3.02}, {"member": "F", "r²SCAN": 3.11, "r²SCAN+rVV10": 3.08, "PBEsol": 2.62, "RPBE": 2.74}, {"member": "Cl", "note": "In its lowest form the guest has taken a host atom's site, and pushed that atom out. With vacancies in equilibrium, r²SCAN has at most about 10^-27 of the guests as interstitials at 400 °C. Its own record lists a doubt.", "r²SCAN": 3.64, "r²SCAN+rVV10": 3.6, "PBEsol": 3.28, "RPBE": 3.3}], "agreement": {"margin": 0.03, "all methods": {"on_each_member's_sign": {"agree": 6, "disagree": 0}, "on_each_pair's_order": {"agree": 14, "disagree": 1}}, "r²SCAN+rVV10 against r²SCAN": {"on_each_member's_sign": {"agree": 6, "disagree": 0}, "on_each_pair's_order": {"agree": 14, "disagree": 0, "too_close_to_tell": 1}, "mean_difference": -0.02, "mean_absolute_difference_as_percent_of_the_mean_size": 1.1, "mean_absolute_difference_in_changes_between_members_as_percent_of_their_mean_size": 2.3}, "PBEsol against r²SCAN": {"on_each_member's_sign": {"agree": 6, "disagree": 0}, "on_each_pair's_order": {"agree": 14, "disagree": 0, "too_close_to_tell": 1}, "mean_difference": -0.308, "mean_absolute_difference_as_percent_of_the_mean_size": 12.7, "mean_absolute_difference_in_changes_between_members_as_percent_of_their_mean_size": 22.8}, "RPBE against r²SCAN": {"on_each_member's_sign": {"agree": 6, "disagree": 0}, "on_each_pair's_order": {"agree": 14, "disagree": 0, "too_close_to_tell": 1}, "mean_difference": -0.248, "mean_absolute_difference_as_percent_of_the_mean_size": 9.8, "mean_absolute_difference_in_changes_between_members_as_percent_of_their_mean_size": 14.5}}}, {"quantity": "log₁₀ of a lone interstitial's diffusivity in m²/s, in the fastest direction at 400 °C, by transition-state theory with the guest's own vibrations", "methods_and_checks": [{"for": ["H"], "about": "Calculated in VASP, in an ideal crystal, at r²SCAN's structures, which began from learned potentials' searches. The other methods are single points. A check against measurements of hydrogen in compounds had too few cases for a verdict."}, {"for": ["B", "C", "O"], "about": "Calculated in VASP, in an ideal crystal, at r²SCAN's structures, which began from learned potentials' searches. The other methods are single points. A check against measurements of B, C, N or O in compounds had too few cases for a verdict."}, {"for": ["F", "Cl"], "about": "Calculated in VASP, in an ideal crystal, at r²SCAN's structures, which began from learned potentials' searches. The other methods are single points. We found no sound measurement for this sort of guest and host, so these values are unchecked."}], "members": [{"member": "H", "r²SCAN": -15.7, "r²SCAN+rVV10": -15.7, "PBEsol": -14.3, "RPBE": -14.7}, {"member": "B", "note": "With vacancies in equilibrium, r²SCAN has at most about 10^-5 of the guests as interstitials at 400 °C. Its own record lists a doubt.", "r²SCAN": -16.8, "r²SCAN+rVV10": -16.9, "PBEsol": -17.1, "RPBE": -15.5}, {"member": "C", "note": "With vacancies in equilibrium, r²SCAN has at most about 10^-25 of the guests as interstitials at 400 °C.", "r²SCAN": -22.3, "r²SCAN+rVV10": -22.0, "PBEsol": -20.3, "RPBE": -21.8}, {"member": "O", "note": "With vacancies in equilibrium, r²SCAN has at most about 10^-12 of the guests as interstitials at 400 °C. Its own record lists a doubt.", "r²SCAN": -31.5, "r²SCAN+rVV10": -31.2, "PBEsol": -27.1, "RPBE": -28.5}, {"member": "F", "r²SCAN": -29.2, "r²SCAN+rVV10": -29.0, "PBEsol": -25.6, "RPBE": -26.4}, {"member": "Cl", "note": "In its lowest form the guest has taken a host atom's site, and pushed that atom out. With vacancies in equilibrium, r²SCAN has at most about 10^-27 of the guests as interstitials at 400 °C. Its own record lists a doubt.", "r²SCAN": -34.0, "r²SCAN+rVV10": -33.6, "PBEsol": -31.3, "RPBE": -31.4}], "agreement": {"margin": 0.3, "all methods": {"on_each_member's_sign": {"agree": 6, "disagree": 0}, "on_each_pair's_order": {"agree": 15, "disagree": 0}}, "r²SCAN+rVV10 against r²SCAN": {"on_each_member's_sign": {"agree": 6, "disagree": 0}, "on_each_pair's_order": {"agree": 15, "disagree": 0}, "mean_difference": 0.183, "mean_absolute_difference_as_percent_of_the_mean_size": 0.9, "mean_absolute_difference_in_changes_between_members_as_percent_of_their_mean_size": 2.5}, "PBEsol against r²SCAN": {"on_each_member's_sign": {"agree": 6, "disagree": 0}, "on_each_pair's_order": {"agree": 15, "disagree": 0}, "mean_difference": 2.3, "mean_absolute_difference_as_percent_of_the_mean_size": 9.6, "mean_absolute_difference_in_changes_between_members_as_percent_of_their_mean_size": 21.6}, "RPBE against r²SCAN": {"on_each_member's_sign": {"agree": 6, "disagree": 0}, "on_each_pair's_order": {"agree": 15, "disagree": 0}, "mean_difference": 1.87, "mean_absolute_difference_as_percent_of_the_mean_size": 7.5, "mean_absolute_difference_in_changes_between_members_as_percent_of_their_mean_size": 13.5}}}]}